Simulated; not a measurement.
{"formula": "BaRuO3", "space_group": "R-3m", "property": "a calculation that gave no result", "of": "the optical frequencies, with the atoms that move in each", "method": {"name": "lattice dynamics at Γ, starting from the crystal as relaxed in revTPSS", "program": "VASP 6.6.1", "in_general": "The harmonic frequencies at the zone centre of the primitive cell are calculated in the ground state's own method and magnetic order, for a metal or an insulator. They leave out the longitudinal shift, anharmonicity and the rest of the zone, so they can't show that a crystal is stable. Against 15 or more crystals' measurements, r²SCAN's and HSE06's highest frequency was typically 2 or 3% off, more if soft. Our DFT code gives the force constants, or VASP the forces on displaced atoms, from which our own scripts take them. The scripts impose the crystal's symmetry and the acoustic sum rule, and find the modes."}, "notes": ["Its times may leave out other runs that it had begun."], "structure": {"cell": {"a": 5.735, "c": 21.65}, "sites": [["Ba", "3a", 0, 0, 0], ["Ba", "6c", 0, 0, 0.2193], ["Ru", "3b", 0, 0, 0.5], ["Ru", "6c", 0, 0, 0.3836], ["O", "9e", 0.5, 0, 0], ["O", "18h", 0.1571, 0.8429, 0.5589]], "relaxed_in": "revTPSS", "starting_structure": "a calculated one from the Materials Project"}, "notes_on_the_results": {"notes": ["The electrons settled in another magnetic state."]}, "run_times": {"this_calculation": ["VASP, revTPSS forces in one displaced cell for Γ phonons (15 atoms, 500 k-points, spin-polarised): 30 min on 16 vCPUs (AMD EPYC)."]}}